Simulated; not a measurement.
{"formula": "Mn3Pt4Ga", "space_group": "I4/mmm", "property": "plasma frequency and Fermi velocity", "method": {"name": "r²SCAN", "program": "The DFT code and BoltzTraP2 26.3.1", "known_error": "In our tests on 28 metals, its plasma frequencies missed the measured ones by 13% in the median and were mostly too high, most of all in the magnets Fe and FeSn, at 1.7 and 2.6 times the measured."}, "notes": ["BoltzTraP2 interpolated the bands from 7356 irreducible k-points. The sums over the Fermi surface are at 300 K, without spin–orbit coupling, averaged over magnetic domains. The plasma frequency is Drude's, unscreened. All electrons are taken to have one mean free path λ, which isn't calculated. Correlations that make electrons heavier are left out.", "These are the figures of the magnetic order that is given, and can change much with that order.", "The remaining notes are on the crystal's structure and ground state.", "r²SCAN can give a metal moments that are too large, or that the real one lacks, and can choose the wrong order.", "r²SCAN's large moments on Mn made several metals' volumes over 5% too large in our tests."], "caution": "The crystal's structure or ground state is in some doubt; see the notes after the results.", "values": {"plasma_frequency_eV": 3.91, "rms_fermi_velocity_1e5_m_per_s": 6.52, "resistivity_times_mean_free_path_1e-16_ohm_m2": 22.2, "lowest_plasma_frequency_eV": 3.66, "highest_plasma_frequency_eV": 4.38, "resistivity_times_mean_free_path_along_best_axis_1e-16_ohm_m2": 17.9, "resistivity_times_mean_free_path_along_worst_axis_1e-16_ohm_m2": 25.3}, "structure": {"cell": {"a": 4.049, "c": 14.39}, "sites": [["Mn", "2a", 0, 0, 0], ["Mn", "4e", 0, 0, 0.2498], ["Pt", "8g", 0, 0.5, 0.1226], ["Ga", "2b", 0, 0, 0.5]], "relaxed_in": "r²SCAN", "starting_structure": "a calculated one from the Alexandria database"}, "ground_state": {"method": "r²SCAN", "program": "dft", "energy_above_hull_meV_per_atom": 17, "magnetic_order": "antiferromagnetic", "kind_of_order_is_decided_in_this_method": false}, "notes_on_the_results": {"notes": ["The plasma frequency is 3.66 eV in the ab plane and 4.38 along c, with a root mean square of 3.91. On their own k-mesh, these sums have 0.20 states per eV and atom at the Fermi level.", "The resistivity times λ is 25.3 × 10⁻¹⁶ Ω m² in the ab plane and 17.9 along c, with a harmonic mean of 22.2.", "The remaining notes are on the crystal's structure and ground state.", "The magnetic order is undecided, since the lowest states are too close to rank with confidence.", "In its magnetic order, a distortion strains the crystal by up to 0.4%, which is averaged out in the structure that is given."]}, "run_times": {"this_property": ["r²SCAN single point with band energies, 39 runs (16 atoms, 400 k-points, spin-polarised): from 35 s (bands at 69 k-points) to 1.7 min (bands at 387 k-points) on 16 vCPUs (AMD EPYC), summing to 48 min.", "BoltzTraP2, band interpolation and Boltzmann transport, 5 runs (16 atoms, 14 bands): from 8 s (69 irreducible k-points) to 56 s (2,746 irreducible k-points) on 4 vCPUs (AMD EPYC), summing to 1.7 min.", "BoltzTraP2, band interpolation and Boltzmann transport (16 atoms, 14 bands, 7,356 irreducible k-points): 3.6 min on 32 vCPUs (AMD EPYC).", "Together these used 15 vCPU-hours."]}}